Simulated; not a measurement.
{"formula": "HoCuS2", "space_group": "Pnma", "property": "band gap", "method": {"name": "HSE06, without phonons or spin–orbit coupling", "program": "our DFT code", "known_error": "In our tests on 80 compounds of Cu or Ag, HSE06 missed the measured gap by 0.35 eV on average, and was usually too narrow."}, "notes": ["HSE06's band edges were sought on its k-mesh, at points where the ground state's bands lie at or near their edges, and where its own levels pointed to a narrower gap. So a place that symmetry doesn't fix is usually taken from those bands, and is only rough.", "Real 4f levels can lie within the gap, and absorb light below it.", "Coordinates of k are in the reciprocal axes of the conventional cell.", "The remaining notes are on the crystal's structure and ground state.", "Ho is calculated as trivalent, with its 4f electrons held in the core, so their moment and levels are left out. Its PAW file is pslibrary's, regenerated with an added f projector that was set by agreement with VASP."], "structure": {"cell": {"a": 13.345, "b": 3.925, "c": 6.225}, "sites": [["Ho", "4c", 0.1341, 0.25, 0.0007], ["Cu", "4c", 0.4562, 0.25, 0.1228], ["S", "4c", 0.2964, 0.25, 0.258], ["S", "4c", 0.4605, 0.25, 0.7453]], "relaxed_in": "r²SCAN", "starting_structure": "a calculated one from the Materials Project"}, "values": {"band_gap_eV": 2.62, "gap_type": "indirect", "valence_top_at": "Γ", "conduction_bottom_at": "near k = (0, 0, 0.3)", "least_direct_gap_eV": 2.7, "least_direct_gap_at": "Γ"}, "ground_state": {"method": "r²SCAN", "program": "our DFT code", "energy_above_hull_meV_per_atom": 0, "band_gap_eV": 1.88, "magnetic_order_without_4f_moments": "none"}, "notes_on_the_results": {"notes": ["The remaining notes are on the crystal's structure and ground state.", "The crystal's relaxation began in space group P2_12_12_1 with 16 atoms in the primitive cell, and ended within 0.03 Å of the higher symmetry of space group Pnma."]}, "run_times": {"this_property": ["Our DFT code, HSE06 single point with band energies (16 atoms, 30 k-points, bands at 6 k-points): 6.5 min on 16 vCPUs (Intel Xeon)."]}}